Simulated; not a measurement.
{"formula": "SrMn2As2", "space_group": "P-3m1", "property": "sound speeds, the Debye temperature, and rough estimates of the thermal conductivity", "method": {"name": "Christoffel's equation for sound, starting from the crystal as relaxed in rVV10", "program": "VASP 6.6.1", "run_in": "rVV10", "by_quantity": ["Debye temperature, longitudinal speed of sound, transverse speed of sound: rVV10, from the elastic constants"], "in_general": "The elastic constants, from strained cells in the ground state's own method, give the speeds and the Debye temperature. Cahill's model gives the conductivity of a glass, and Slack's formula a rough one for the crystal, with no scattering calculated and the anharmonicity guessed from Poisson's ratio. In our test on 51 measured crystals, with r²SCAN's elastic constants, Slack's was typically off by a factor of 2.6, either way. The ground state's own program gives the stresses. Our own scripts fit the elastic constants to them, and apply the published formulas."}, "structure": {"cell": {"a": 4.231, "c": 7.293}, "sites": [["Sr", "1a", 0, 0, 0], ["Mn", "2d", "1/3", "2/3", 0.3906], ["As", "2d", "1/3", "2/3", 0.7256]], "relaxed_in": "rVV10", "starting_structure": "a calculated one from the Materials Project"}, "values": {"longitudinal_sound_speed_of_a_polycrystal_in_km/s": 4.3, "shear_sound_speed_of_a_polycrystal_in_km/s": 2.52, "Debye_mean_of_the_sound_speeds_in_km/s": 2.77, "highest_sound_speed_in_any_direction_in_km/s": 4.65, "lowest_sound_speed_in_any_direction_in_km/s": 2.12, "acoustic_impedance_of_a_polycrystal_in_MRayl": 21.9, "Debye_temperature_from_the_elastic_constants_in_K": 292, "least_lattice_thermal_conductivity_at_300_K_by_Cahill's_model_in_W/(m_K)": 0.61, "lattice_thermal_conductivity_at_300_K_by_Slack's_formula_in_W/(m_K)": null}, "notes_on_the_results": {"notes": ["Sound, from the elastic constants by VASP's rVV10: in a polycrystal 4.30 km/s lengthwise and 2.52 in shear, from a bulk modulus of 51.2 GPa, a shear modulus of 32.4 GPa and a density of 5.10 g/cm³. Its acoustic impedance is 21.9 MRayl.", "The three waves' speeds in km/s are 4.22, 2.94 and 2.12 along a; 4.56, 2.63 and 2.63 along c. Over all directions they range from 2.12 to 4.65.", "Debye temperature: 292 K, from a mean speed of 2.77 km/s, which is over the single crystal's directions and weights the slowest waves most.", "Cahill's model gives 0.61 W/(m K) at 300 K for the conductivity that its lattice would have as a glass, which is roughly the least that it could have.", "In rVV10 it is a metal, whose electrons carry and scatter heat, so Slack's estimate is left out."]}, "run_times": {"this_calculation": ["The learned potential PET-OMat, finite-difference Hessian to precondition DFT's relaxation, 5 runs (5 atoms): 9 to 12 s each on 4 vCPUs (Intel Xeon), summing to 53 s.", "VASP, rVV10 relaxation in a fixed cell for the elastic constants, 5 runs (5 atoms, 2,560 k-points, spin-polarised): from 15 min (3 steps) to 2.7 h (7 steps) on 16 vCPUs, summing to 7.7 h.", "Together these used 124 vCPU-hours."]}}